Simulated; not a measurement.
{"formula": "Ag4Br3Cl", "space_group": "Pmmn", "property": "spin–orbit splittings at the band edges", "method": {"name": "r²SCAN with spin–orbit coupling", "program": "dft", "known_error": "In our tests on 11 semiconductors with no atom heavier than tellurium, r²SCAN's split-off energies were typically 5% under the measured ones (in Carrier and Wei, arXiv:cond-mat/0403409), while its gaps are usually too narrow, and its spin splittings have had only one test against measurement (Sakano et al., arXiv:1205.3005)."}, "notes": ["The bands, and so the gap, were made self-consistent with spin–orbit coupling, with no atom moved.", "The crystal has an inversion, which with time reversal keeps every level twofold, so no band's spins are split.", "Coordinates of k are in the reciprocal axes of the conventional cell.", "The remaining notes are on the crystal's structure and ground state.", "r²SCAN+rVV10 puts Cu's and Ag's filled d levels too high, so such a compound's gap is typically 1 to 2 eV too narrow, and can close."], "caution": "The crystal's structure or ground state is in some doubt; see the notes after the results.", "values": {"r²SCAN_gap_without_the_coupling_eV": 1.57, "r²SCAN_gap_with_the_coupling_eV": 1.56, "valence_top_at": "zone-boundary point k = (0.5, 0.5, 0)", "conduction_bottom_at": "Γ", "valence_spin_splitting_meV": 0, "valence_spin_splitting_coefficient_α_eV_Å": 0, "conduction_spin_splitting_meV": 0, "conduction_spin_splitting_coefficient_α_eV_Å": 0}, "structure": {"origin_choice": 2, "cell": {"a": 5.851, "b": 9.039, "c": 8.182}, "sites": [["Ag", "2a", 0.25, 0.25, 0.1914], ["Ag", "2b", 0.25, 0.75, 0.1321], ["Ag", "4e", 0.25, 0.0053, 0.6704], ["Br", "2a", 0.25, 0.25, 0.8608], ["Br", "4e", 0.25, 0.5124, 0.3391], ["Cl", "2b", 0.25, 0.75, 0.8194]], "relaxed_in": "r²SCAN+rVV10", "starting_structure": "a calculated one from the Alexandria database"}, "ground_state": {"method": "r²SCAN+rVV10", "program": "dft", "energy_above_hull_meV_per_atom": 67, "magnetic_order": "none"}, "notes_on_the_results": {"notes": ["Without the coupling, neither edge is a threefold level that lies clear of the other bands, so no split-off energy is given.", "The remaining notes are on the crystal's structure and ground state.", "The crystal's relaxation moved far from the starting structure.", "The crystal's relaxation began in space group Pmn2_1 with 16 atoms in the primitive cell, and ended within 0.03 Å of the higher symmetry of space group Pmmn."]}, "run_times": {"this_property": ["r²SCAN single point, 2 runs (16 atoms): 15 s (24 k-points) and 35 s (90 k-points) on 4 vCPUs (Intel Xeon).", "r²SCAN single point with band energies (16 atoms, 24 k-points, bands at 36 k-points): 11 s on 16 vCPUs (Intel Xeon).", "r²SCAN single point with band energies (16 atoms, 24 k-points, bands at 8 k-points): 19 s on 4 vCPUs (Intel Xeon).", "r²SCAN+SOC single point with band energies (16 atoms, 24 k-points, with a search for the band edges over many further k-points): 38 s on 16 vCPUs (Intel Xeon).", "Together these used 18 vCPU-minutes."]}}